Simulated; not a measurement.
{"material": "amorphous In₇₂Mg₂₈ oxide", "nominal_atomic_percent": {"In": 30.51, "Mg": 11.86, "O": 57.63}, "how_its_cells_were_made": "The learned potential PET-MAD-S 1.6 cooled 6 melts of about 98 atoms (starting temperature 3200 to 3700 K) at 72 to 210 K/ps, with its pressure corrected to DFT's, to 45% of their starting temperature, and then to 300 K in a few ps. VASP, in r²SCAN+rVV10 without spin, then relaxed each glass's atoms and volume at 0 K. Springs kept the hot anions from pairing. So fast a quench leaves more disorder than a real glass has, and the composition may really crystallise or unmix.", "cell": "Number 4 of 6. One cell's values scatter about the glass's.", "atoms_in_the_cell": {"In": 30, "Mg": 12, "O": 57}, "structure": {"method": "A learned potential's quench, last relaxed in r²SCAN+rVV10 by our DFT code.", "cubic_cell_side_angstrom": 10.894, "positions_angstrom": {"In": [[7.41, 4.2, 10.39], [7.67, 3.24, 2.47], [0.01, 10.46, 10.0], [2.88, 6.29, 3.92], [0.1, 8.18, 7.86], [2.47, 5.86, 7.1], [8.97, 0.08, 7.25], [0.93, 8.08, 1.3], [1.22, 0.56, 6.63], [3.02, 8.87, 8.97], [7.47, 5.44, 5.17], [5.56, 6.27, 8.78], [10.79, 6.19, 5.16], [3.87, 0.91, 4.85], [10.54, 2.55, 10.86], [5.44, 9.23, 0.09], [5.82, 8.44, 5.65], [10.48, 4.51, 2.4], [10.28, 3.31, 7.42], [8.46, 10.06, 1.67], [5.01, 0.44, 7.94], [7.5, 1.12, 10.18], [0.54, 5.61, 10.32], [3.96, 9.15, 3.07], [9.78, 1.12, 4.4], [5.2, 1.38, 1.68], [7.08, 2.8, 7.1], [1.85, 3.41, 5.06], [4.05, 6.25, 0.71], [8.68, 7.54, 10.71]], "Mg": [[2.81, 0.41, 0.15], [9.11, 7.07, 2.85], [8.64, 6.25, 7.86], [4.34, 3.47, 6.87], [1.09, 8.97, 4.62], [6.28, 7.02, 2.87], [8.96, 8.82, 5.07], [6.98, 9.05, 8.07], [5.0, 3.94, 3.93], [4.34, 3.42, 9.88], [2.73, 3.43, 1.87], [6.85, 0.45, 4.81]], "O": [[8.97, 4.0, 0.86], [2.04, 6.46, 0.5], [10.4, 8.04, 3.88], [7.47, 7.44, 4.44], [4.86, 9.23, 7.44], [9.31, 0.79, 0.23], [6.65, 2.58, 0.62], [0.26, 2.2, 5.5], [8.43, 10.58, 3.64], [7.78, 7.92, 1.73], [4.41, 7.6, 9.9], [2.27, 10.52, 4.92], [7.1, 8.64, 9.92], [10.3, 6.44, 1.27], [9.56, 9.53, 8.66], [1.16, 4.99, 3.76], [5.34, 4.95, 10.57], [0.98, 3.79, 1.05], [10.43, 10.29, 5.66], [1.75, 7.25, 5.61], [1.79, 7.12, 8.56], [7.09, 0.18, 8.42], [5.28, 2.52, 8.45], [4.67, 7.39, 4.25], [9.27, 5.37, 3.92], [2.13, 8.17, 3.0], [7.59, 5.99, 9.5], [3.44, 4.78, 5.45], [2.86, 2.03, 6.53], [1.13, 1.17, 10.57], [0.75, 4.72, 6.57], [1.81, 9.39, 10.75], [8.6, 4.53, 6.81], [9.58, 2.57, 2.96], [3.81, 5.04, 2.45], [9.65, 7.35, 6.51], [6.7, 7.04, 7.19], [4.97, 7.89, 1.65], [4.19, 10.59, 9.74], [6.0, 4.07, 5.82], [10.06, 9.12, 0.66], [7.53, 9.67, 6.2], [3.7, 2.35, 0.52], [6.14, 2.08, 3.41], [10.86, 3.94, 9.32], [6.62, 4.97, 3.17], [6.63, 10.79, 0.89], [3.31, 2.56, 3.63], [10.53, 1.3, 8.0], [3.94, 4.91, 8.25], [1.45, 9.86, 7.98], [8.12, 2.8, 8.97], [5.52, 1.3, 6.1], [8.28, 1.56, 5.87], [5.26, 10.18, 4.31], [3.91, 10.64, 1.66], [10.06, 6.83, 9.28]]}}, "density": {"method": "The volume that VASP's r²SCAN+rVV10 gave after the learned potential's quench.", "known_error": "It was 4% from the measured density (root mean square) in 45 oxide glasses and dense films.", "g_per_cm3": 5.97}, "thermal_conductivity": {"method": "Calculated by the harmonic theory of Allen and Feldman, in r²SCAN+rVV10 without spin, by our plane-wave PAW DFT code. That relaxed the cell's atoms again at its volume, to 0.003 eV/Å, and found its force constants by perturbation theory, at 500 eV and Γ. They were interpolated to 4×4×4 wavevectors, with the long-ranged forces of the Born charges. A mode's diffusivity sums its couplings to the others by the heat flux, and we gave that sum's delta function a Gaussian's standard deviation of 1.1 meV, which is four spacings of the lower half of the modes. The modes have Bose–Einstein statistics, and the structure is frozen at every temperature. Anharmonicity, the long free paths of sound waves, any electrons' heat and a film's interfaces are left out.", "known_error": "It usually reads low, and it failed its check on films. For about 55 bulk oxide glasses at room temperature, it gave a median 0.8 of the measured value, and 0.65 to 1.1 for eight in ten. About a quarter of those were measured as diffusivities, which we multiplied by our own heat capacities. For 19 oxide and nitride films the median was 0.8 too, but that range was 0.5 to 1.6, and it predicted the changes between one laboratory's films no better than assuming none. In–Zn and In–Ga–Zn oxides read 0.45 to 0.75, and no oxide of Hf or Zr could be checked. Other temperatures are nearly unchecked, and the cold values can be much lower still, as Si₃N₄'s was at 100 K.", "at_300_k_w_per_m_k": 0.785, "along_x_y_and_z_at_300_k_w_per_m_k": [0.837, 0.758, 0.76], "by_temperature_w_per_m_k": {"100 K": 0.41, "150 K": 0.558, "200 K": 0.664, "250 K": 0.736, "300 K": 0.785, "400 K": 0.844, "500 K": 0.875, "600 K": 0.893}}, "dielectric_response": {"method": "Perturbation theory in r²SCAN+rVV10 by our DFT code, on a shifted 2×2×2 mesh, with the ions' part from the harmonic modes at Γ. One soft mode can dominate that part in a cell.", "known_error": "These weren't themselves checked against measurements. In 356 oxide cells both constants were a median 2% above those of a method in VASP, whose static constant erred by about 25% against measured oxides. That one was 1.6 to 1.8 times too high for five of nine films with much La or Zr, and only 0.4 to 0.6 of the four highest measured constants, those of Nb₂O₅, SrTa₂O₆, LaLuO₃ and a bismuth borate.", "electronic_dielectric_constant": 4.07, "static_dielectric_constant": 14.9, "mean_born_charges_e": {"In": 3.15, "Mg": 2.06, "O": -2.09}}, "notes_on_the_results": {"remarks": ["2 of the 6 melts showed Bragg peaks at first, and ended amorphous only when cooled again, faster."]}, "run_times": ["r²SCAN+rVV10 relaxation, perturbation theory with a field and Allen–Feldman sums in our DFT code (99 atoms): 623 s on 16 vCPUs (AMD EPYC)."]}